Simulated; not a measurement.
{"formula": "La2Sn5Ge", "space_group": "I4mm", "property": "relaxed structure and formation energy", "method": {"name": "r²SCAN", "program": "dft", "known_error": "On alloys and other crystals with few anions or none in our tests, it missed measured formation enthalpies by 0.05 eV per atom and volumes by 1.5% on average. Its competing phases and elements may have used any of our builds. Put on one zero, their energies agreed within 0.13 meV per atom in nine of ten, but about one magnetic run in fifty ended in another state."}, "notes": ["The values with spin–orbit coupling rest on a further run, with no atom moved. All the others leave it out.", "The hull is built from a list of measured and predicted phases of these elements, in the same method. Most of those were relaxed by a learned potential and then loosely by DFT, which in a few left the potential's cell as it was.", "The states at the Fermi level are averaged over about 0.1 eV.", "A label such as Sn1 counts that element's sites, in the structure's order.", "The formation energy is relative to double hcp La, grey Sn and diamond Ge.", "Our list of phases has no other structure of this formula, so none was compared.", "r²SCAN puts grey tin, the reference for Sn, about 0.1 eV per atom too far below white tin, the metal (against the real difference in Mehl et al., arXiv:2010.07168). So a metal's formation energy can be about 0.1 eV too high for each Sn atom, as our fit to measured intermetallics also finds, with a wide scatter. That changes its energy above the hull only where elemental Sn is a competing phase."], "values": {"formation_energy_eV_per_atom": -0.525, "energy_above_hull_meV_per_atom": 39, "cohesive_energy_eV_per_atom": 4.03, "band_gap_eV": 0.0, "states_at_fermi_level_per_eV_per_atom": 0.41, "unenhanced_sommerfeld_coefficient_mJ_per_K2_per_mol_of_atoms": 0.97, "density_g_per_cm3": 7.23, "volume_Å3_per_atom": 27.09, "magnetic_order": "none", "formation_energy_with_spin_orbit_eV_per_atom": -0.526, "band_gap_with_spin_orbit_eV": 0.0, "states_at_fermi_level_with_spin_orbit_per_eV_per_atom": 0.39, "dimensions_of_bonding": 3, "is_polar": true, "nearest_neighbours_Å": {"Sn–Ge": 3.03, "Sn–Sn": 3.21, "La–Sn": 3.33}, "neighbours": {"La": "10 Sn (2 at 3.33, 4 at 3.39 and 4 at 3.40 Å) and 2 Ge at 3.36 Å [cuboctahedron]", "Sn1": "8 Sn (4 at 3.31 and 4 at 3.47 Å) and 4 La at 3.33 Å", "Sn2": "1 Ge at 3.03 Å, 6 Sn at 3.21 to 3.47 Å and 4 La (2 at 3.39 and 2 at 3.40 Å)", "Ge": "4 Sn at 3.03 Å and 4 La at 3.36 Å"}, "lowest_mixture_of_other_formulas": [{"formula": "La2Sn5", "space_group": "Cmmm", "share_of_atoms": 0.636, "formation_energy_eV_per_atom": -0.641, "structure_is_from": "the Materials Project"}, {"formula": "La6Ge11", "space_group": "P2_1/c", "share_of_atoms": 0.193, "formation_energy_eV_per_atom": -0.808, "structure_is_from": "the Materials Project"}, {"formula": "Sn", "share_of_atoms": 0.171}], "energy_above_that_mixture_meV_per_atom": 39}, "structure": {"cell": {"a": 6.66, "c": 9.773}, "sites": [["La", "4b", 0, 0.5, 0], ["Sn", "2a", 0, 0, -0.0026], ["Sn", "8c", 0.2409, 0.2409, 0.7502], ["Ge", "2a", 0, 0, 0.5441]], "relaxed_in": "r²SCAN", "before_relaxation": {"source": "a calculated one from the Alexandria database", "space_group": "I4mm", "cell": {"a": 6.693, "c": 9.618}, "sites": [["La", "4b", 0, 0.5, 0], ["Sn", "2a", 0, 0, 0], ["Sn", "8c", 0.2462, 0.2462, 0.7499], ["Ge", "2a", 0, 0, 0.5178]]}}, "notes_on_the_results": {"notes": ["DFT reaches this structure both by itself and after a learned potential has taken the relaxation's first steps. No distortion of lower symmetry was looked for, except any that an order of spins or orbitals brings, so the crystal may be unstable against one.", "No lower state came from starting with parallel or opposed spins."]}, "run_times": {"relaxation_and_ground_state": ["The learned potential PET-MAD, first guess at the structure, which DFT may not use (8 atoms): 13 s on 4 vCPUs (Intel Xeon).", "r²SCAN single point, 9 runs: from 10 s (8 atoms, 144 k-points, light settings) to 31 s (16 atoms, 72 k-points, spin-polarised, light settings) on 4 vCPUs (AMD EPYC), summing to 2.5 min.", "r²SCAN single point, 2 runs (16 atoms, 72 k-points, spin-polarised, light settings): 13 s each on 16 vCPUs (AMD EPYC).", "r²SCAN relaxation, 3 runs (8 atoms): from 16 s (75 k-points, 6 steps) to 32 s (200 k-points, 6 steps) on 4 vCPUs (AMD EPYC), summing to 71 s.", "r²SCAN single point with band energies (8 atoms, 200 k-points, bands at 106 k-points): 34 s on 4 vCPUs (AMD EPYC).", "r²SCAN single point with density of states (8 atoms, 5×5×5 k-mesh, 10×10×10 k-mesh for the density of states): 24 s on 4 vCPUs (AMD EPYC).", "r²SCAN+SOC single point with density of states (8 atoms, 5×5×5 k-mesh, 10×10×10 k-mesh for the density of states): 23 s on 16 vCPUs (AMD EPYC).", "Together these used 32 vCPU-minutes."]}}